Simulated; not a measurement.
{"subject": "A step of wet etching: the Si–F bond of Si(OSiH₃)₃–F, attacked in water by HO₂⁻, keeping its O–O bond, with 3 further water molecules", "context": "The cluster is a free molecule that stands for one site of fluorinated SiO₂, with no lattice to hold it. The etchant is met in the SC-1 clean. Clusters and etchants are crossed systematically, so this needn't be a workable etch, and one step's rate isn't a film's etch rate.", "cluster_smiles": "[SiH3]O[Si:1](O[SiH3])(O[SiH3])[F:2]", "etchant_smiles": "[O-:3]O", "numbered_atoms": "1 is the centre, 2 leaves it, and 3 or an atom like it attacks. Protons on N, O, S and halogens are free to move, so the names are of the starting forms.", "total_charge": -1, "method": {"search": "A learned potential (OrbMol-v2), with a correction for the solvent that we fitted to DFT, searched at random for the complexes, intermediates and saddles, with protons passing directly or by way of the other molecules. It kept only paths on which the named etchant breaks the named bond, though a water may bind the centre too, and which leave the cluster's other bonds whole. So an attack by another of the molecules, on another bond or on a capping group may be faster. Most of that search ran on a quicker network that we taught to copy the potential, which then refined the lowest. All structures are closed shells, so no path by way of radicals, or of the solid's own electrons and holes, was searched.", "structures_and_vibrations": "B3LYP-D4 in PySCF, in a C-PCM continuum of water with SMD's radii (but at least 2 Å for metals), then converged the lowest candidates, followed each saddle downhill to both its ends by relaxations in short steps, and gave the vibrations, by differences of its forces. Its basis is def2-SVP on H to F, and def2-TZVP on heavier atoms without the main groups' f functions, with diffuse functions on N, chalcogens and halogens. Every structure, vibration and energy here is from DFT or beyond. ", "energies": "Final energies are single points by PySCF, in the def2-TZVPD basis with density fitting, in SMD's continuum of water at 25 °C, with SMD18's radii for Br and I and at least 2 Å for each metal. Elements past Kr have def2's scalar-relativistic core potentials, and there is no other relativity, no spin–orbit coupling and no counterpoise correction. The second continuum is C-PCM, with 1.2 times the van der Waals radii (1.32 Å for H, and at least 2.4 Å for metals) and no surface tensions. The values in a vacuum are on the same structures. There most ions with two or more negative charges don't bind their last electrons, which only the basis holds in. CCSD(T) is a composite estimate of its basis limit in a vacuum, with ωB97M-V's solvation energy added: Hartree–Fock in quadruple zeta, MP2's correlation extrapolated from triple and quadruple zeta (both by PySCF), and Psi4's DLPNO-CCSD(T) less its local MP2 in triple zeta, with its normal cut-offs, but for a tight one on pairs and looser ones on triples. The bases are jun-cc-pV(n+d)Z for H, B to F and Al to Cl, cc-pwCVnZ for the d block, and aug-cc-pwCVnZ less its highest diffuse shell for the heavier p block, with core potentials from Cu on. The d block's outer cores and the heavier p block's d shells are correlated, and other cores are frozen. On 14 small reactions of ours, the local approximation was 0.014 eV (0.6% of their mean size) from canonical CCSD(T) on average, and at most 0.04 eV (3%), and bound every complex a little too weakly.", "charges_and_bond_orders": "Charges, Wiberg's bond orders (both in intrinsic atomic orbitals) and frontier levels are ωB97M-V's in SMD. Atoms are numbered by their lines in that point's own structure, and angles are in degrees.", "free_energies": "A free energy adds to each method's energy the zero-point and thermal terms of a rigid rotor and harmonic oscillator, with Grimme's free-rotor entropy for soft modes, at 1 mol/L. Each state is the lowest arrangement that was found for it, with no symmetry number or entropy of conformers, so values are for one bond. Changes of conformer and of hydrogen bonds, the moves of protons away from an intermediate's centre or within the reactants' and products' complexes, and a metal's uptake of water are all taken to be fast.", "barriers_and_rates": "The barrier is the largest rise in free energy along the path, from the separate reactants, their complex, or any intermediate that is reached before that rise's top. B3LYP-D4, with estimated thermal terms, judges which minima off the path are so reached. But where such a minimum seemed deep enough to raise the barrier, and its way in lay within about 30 kJ/mol of that top, ωB97M-V at 25 °C settles it for all methods. Every method's barrier is along the path that is lowest by ωB97M-V, which needn't be its own lowest. Rates are Eyring's, with no tunnelling or recrossing. The continuum is that of pure water at 25 °C at every temperature, which is a rough stand-in for a hot or concentrated bath, and its own entropy is counted in the energy. Bringing molecules together costs a gas's entropy here, so a barrier from the separate reactants probably grows too fast with temperature, by roughly 15 kJ/mol in 100 K, and these rates give no reliable activation energy."}, "known_errors": "These calculations missed their check against measurements, in every method. On 31 measured rates of molecules in water, ωB97M-V's barriers are 13 kJ/mol (17%) off on average, which is over a hundredfold in rate. It orders 49 of 53 clearly different pairs of molecules' rates rightly, but its differences are about as far off as the measured ones are large. Against 19 etch rates of Si, Ge and their compounds, each taken as one site's barrier, it's 27 kJ/mol (30%) off, and orders only 16 of 21 clear pairs rightly, so it doesn't predict selectivities. Its 22 activation energies are 30 kJ/mol (51%) too low on average. No molecule tested an oxidation, fluoride's attack on Si, or any bond of Si or Ge but Si–O, and nothing tested HfO₂, ZrO₂, a low-k film or any III–V compound but AlN. In our own tests, three new searches in place of the one, with an earlier and less thorough way of following them up, moved 102 barriers by 4 kJ/mol (6%) on average, 13 of them by over 10, and by at most 26. Converging and vibrating the structures again in a triple-zeta basis on every atom moved 21 smaller cases' barriers by 1.2 kJ/mol (1.4%) on average, and by at most 4. The forces leave out the grid's response. Adding it, on a finer grid, moved 34 structures' free energies by 0.3 kJ/mol on average (0.4% of a typical barrier), and by at most 3.", "separate_reactants": {"about": "The zero of every level is the cluster alone at 1 mol/L, and the etchant together with its waters at 1 mol/L, each in the continuum. The etchant's waters are arranged as in a further search, for forms with fewer hydrogen bonds, whose softer vibrations lower the free energy. ", "cluster": {"centre": "Si2", "centre's_charge": 2.02, "centre's_neighbours": [{"atoms": "Si2–F1", "group": "F, which leaves", "length_ang": 1.605, "bond_order": 0.63, "charge": -0.58, "hydrogen_bonds_accepted": 0}, {"atoms": "Si2–O3", "group": "O(Si)", "length_ang": 1.606, "bond_order": 0.75, "charge": -1.02, "hydrogen_bonds_accepted": 0, "angle_from_the_leaving_atom": 107}, {"atoms": "Si2–O5", "group": "O(Si)", "length_ang": 1.606, "bond_order": 0.75, "charge": -1.02, "hydrogen_bonds_accepted": 0, "angle_from_the_leaving_atom": 107}, {"atoms": "Si2–O7", "group": "O(Si)", "length_ang": 1.605, "bond_order": 0.75, "charge": -1.02, "hydrogen_bonds_accepted": 0, "angle_from_the_leaving_atom": 107}], "highest_filled_eV": -11.24, "lowest_empty_eV": 0.705}, "etchant_with_its_waters": {"molecules": "HO₂⁻ + 3 H₂O", "highest_filled_eV": -8.871, "imaginary_modes_counted_as_real_per_cm": ["54i"]}}, "mechanism": "associative: the centre takes a new group, and the bond breaks afterwards", "lowest_path_found": [{"point": "the reactants' complex", "molecules": "Si₄H₉O₃F + HO₂⁻ + 3 H₂O", "free_energy_at_25_C_kJ_per_mol": {"ωB97M-V": 35.0, "PBE0-D3(BJ)": 41.2, "r²SCAN-D4": 32.6, "LC-ωPBE-D3(BJ)": 42.4, "ωB97M-V in C-PCM": 36.4}, "energy_without_thermal_terms_by_ωB97M-V_kJ_per_mol": -46.7, "centre": "Si3", "centre's_charge": 1.99, "centre's_neighbours": [{"atoms": "Si3–F8", "group": "F, which leaves", "length_ang": 1.615, "bond_order": 0.61, "charge": -0.59, "hydrogen_bonds_accepted": 0}, {"atoms": "Si3–O2", "group": "O(Si)", "length_ang": 1.609, "bond_order": 0.75, "charge": -1.01, "hydrogen_bonds_accepted": 0, "angle_from_the_leaving_atom": 104}, {"atoms": "Si3–O4", "group": "O(Si)", "length_ang": 1.608, "bond_order": 0.74, "charge": -1.01, "hydrogen_bonds_accepted": 0, "angle_from_the_leaving_atom": 106}, {"atoms": "Si3–O6", "group": "O(Si)", "length_ang": 1.608, "bond_order": 0.75, "charge": -1.01, "hydrogen_bonds_accepted": 0, "angle_from_the_leaving_atom": 105}]}, {"point": "saddle 1", "what": "Between the two ends of its descents, Si3–O9 forms.", "unstable_mode_per_cm": "27i", "that_mode_mostly_changes": ["Si3–O9"], "free_energy_at_25_C_kJ_per_mol": {"ωB97M-V": 39.1, "PBE0-D3(BJ)": 47.4, "r²SCAN-D4": 37.5, "LC-ωPBE-D3(BJ)": 47.3, "ωB97M-V in C-PCM": 38.5}, "energy_without_thermal_terms_by_ωB97M-V_kJ_per_mol": -45.9, "centre": "Si3", "centre's_charge": 1.97, "centre's_neighbours": [{"atoms": "Si3–F8", "group": "F, which leaves", "length_ang": 1.629, "bond_order": 0.59, "charge": -0.6, "hydrogen_bonds_accepted": 0}, {"atoms": "Si3–O2", "group": "O(Si)", "length_ang": 1.624, "bond_order": 0.72, "charge": -1.01, "hydrogen_bonds_accepted": 1, "angle_from_the_leaving_atom": 102}, {"atoms": "Si3–O4", "group": "O(Si)", "length_ang": 1.61, "bond_order": 0.74, "charge": -1.01, "hydrogen_bonds_accepted": 0, "angle_from_the_leaving_atom": 102}, {"atoms": "Si3–O6", "group": "O(Si)", "length_ang": 1.613, "bond_order": 0.76, "charge": -1.01, "hydrogen_bonds_accepted": 0, "angle_from_the_leaving_atom": 102}, {"atoms": "Si3–O9", "group": "O(O)", "length_ang": 2.625, "bond_order": 0.1, "charge": -0.54, "hydrogen_bonds_accepted": 2, "angle_from_the_leaving_atom": 178}]}, {"point": "intermediate 1", "what": "an adduct", "molecules": "Si₄H₁₀O₅F⁻ + 3 H₂O", "free_energy_at_25_C_kJ_per_mol": {"ωB97M-V": -4.2, "PBE0-D3(BJ)": 5.0, "r²SCAN-D4": -4.8, "LC-ωPBE-D3(BJ)": 4.1, "ωB97M-V in C-PCM": -9.3}, "energy_without_thermal_terms_by_ωB97M-V_kJ_per_mol": -96.7, "centre": "Si3", "centre's_charge": 1.89, "centre's_neighbours": [{"atoms": "Si3–F8", "group": "F, which leaves", "length_ang": 1.764, "bond_order": 0.44, "charge": -0.62, "hydrogen_bonds_accepted": 0}, {"atoms": "Si3–O2", "group": "O(Si)", "length_ang": 1.662, "bond_order": 0.69, "charge": -1.02, "hydrogen_bonds_accepted": 0, "angle_from_the_leaving_atom": 90}, {"atoms": "Si3–O4", "group": "O(Si)", "length_ang": 1.663, "bond_order": 0.67, "charge": -1.01, "hydrogen_bonds_accepted": 0, "angle_from_the_leaving_atom": 90}, {"atoms": "Si3–O6", "group": "O(Si)", "length_ang": 1.678, "bond_order": 0.66, "charge": -1.0, "hydrogen_bonds_accepted": 1, "angle_from_the_leaving_atom": 89}, {"atoms": "Si3–O9", "group": "O(O)", "length_ang": 1.779, "bond_order": 0.52, "charge": -0.54, "hydrogen_bonds_accepted": 1, "angle_from_the_leaving_atom": 175}]}, {"point": "saddle 2", "what": "Between the two ends of its descents, Si3–F8 breaks.", "unstable_mode_per_cm": "106i", "that_mode_mostly_changes": ["Si3–F8"], "free_energy_at_25_C_kJ_per_mol": {"ωB97M-V": 22.4, "PBE0-D3(BJ)": 36.3, "r²SCAN-D4": 26.0, "LC-ωPBE-D3(BJ)": 30.9, "ωB97M-V in C-PCM": 24.0}, "energy_without_thermal_terms_by_ωB97M-V_kJ_per_mol": -64.3, "centre": "Si3", "centre's_charge": 1.91, "centre's_neighbours": [{"atoms": "Si3–F8", "group": "F, which leaves", "length_ang": 2.317, "bond_order": 0.16, "charge": -0.64, "hydrogen_bonds_accepted": 2}, {"atoms": "Si3–O2", "group": "O(Si)", "length_ang": 1.627, "bond_order": 0.73, "charge": -1.01, "hydrogen_bonds_accepted": 0, "angle_from_the_leaving_atom": 80}, {"atoms": "Si3–O4", "group": "O(Si)", "length_ang": 1.622, "bond_order": 0.73, "charge": -1.01, "hydrogen_bonds_accepted": 0, "angle_from_the_leaving_atom": 83}, {"atoms": "Si3–O6", "group": "O(Si)", "length_ang": 1.622, "bond_order": 0.74, "charge": -1.0, "hydrogen_bonds_accepted": 0, "angle_from_the_leaving_atom": 80}, {"atoms": "Si3–O9", "group": "O(O)", "length_ang": 1.713, "bond_order": 0.6, "charge": -0.57, "hydrogen_bonds_accepted": 0, "angle_from_the_leaving_atom": 173}]}, {"point": "the products' complex", "molecules": "Si₄H₁₀O₅ + F⁻ + 3 H₂O", "free_energy_at_25_C_kJ_per_mol": {"ωB97M-V": 9.8, "PBE0-D3(BJ)": 12.8, "r²SCAN-D4": 6.5, "LC-ωPBE-D3(BJ)": 13.3, "ωB97M-V in C-PCM": 7.3}, "energy_without_thermal_terms_by_ωB97M-V_kJ_per_mol": -73.6, "centre": "Si3", "centre's_charge": 1.94, "centre's_neighbours": [{"atoms": "Si3–F8", "group": "F, which leaves", "length_ang": 3.886, "bond_order": 0, "charge": -0.68, "hydrogen_bonds_accepted": 3}, {"atoms": "Si3–O2", "group": "O(Si)", "length_ang": 1.608, "bond_order": 0.75, "charge": -1.01, "hydrogen_bonds_accepted": 0}, {"atoms": "Si3–O4", "group": "O(Si)", "length_ang": 1.613, "bond_order": 0.75, "charge": -1.01, "hydrogen_bonds_accepted": 0}, {"atoms": "Si3–O6", "group": "O(Si)", "length_ang": 1.613, "bond_order": 0.74, "charge": -1.01, "hydrogen_bonds_accepted": 0}, {"atoms": "Si3–O9", "group": "O(O)", "length_ang": 1.669, "bond_order": 0.66, "charge": -0.56, "hydrogen_bonds_accepted": 1}]}], "barrier": {"at_25_C_kJ_per_mol": {"ωB97M-V": 39.1, "PBE0-D3(BJ)": 47.4, "r²SCAN-D4": 37.5, "LC-ωPBE-D3(BJ)": 47.3, "ωB97M-V in C-PCM": 38.5}, "range_over_the_methods_kJ_per_mol": 9.9, "that_range_as_percent_of_ωB97M-V's_barrier": 25, "by_ωB97M-V_it_runs": "from the separate reactants to saddle 1", "its_parts_by_ωB97M-V_kJ_per_mol": {"energy_in_a_vacuum": -100.4, "the_continuum": 54.5, "zero_point_energy": 15.8, "thermal_enthalpy": -6.7, "minus_T_times_entropy": 76.0}, "the_same_rise_by_the_structures'_B3LYP-D4_kJ_per_mol": 47.1}, "rates": [{"celsius": 25, "barrier_by_ωB97M-V_kJ_per_mol": 39.1, "log10_of_the_rate_per_second_with_1_mol_per_L_of_etchant": {"ωB97M-V": 5.9, "PBE0-D3(BJ)": 4.5, "r²SCAN-D4": 6.2, "LC-ωPBE-D3(BJ)": 4.5, "ωB97M-V in C-PCM": 6.1}, "log10_of_the_dilute_rate_constant_from_the_separate_reactants_by_ωB97M-V_L_per_mol_s": 5.9}, {"celsius": 80, "barrier_by_ωB97M-V_kJ_per_mol": 52.1, "log10_of_the_rate_per_second_with_1_mol_per_L_of_etchant": {"ωB97M-V": 5.2, "PBE0-D3(BJ)": 3.9, "r²SCAN-D4": 5.4, "LC-ωPBE-D3(BJ)": 3.9, "ωB97M-V in C-PCM": 5.3}}], "net_reaction": {"about": "That bond's reaction with the neutral reagent, between separate molecules in the continuum with no explicit water, each at 1 mol/L but for water, which is pure. Against eight measured equilibria, ωB97M-V's net reactions are 28 kJ/mol (109%) too favourable for the four in which HF replaces a borate's OH, and 6 (47%) off on average for the rest. Against the NBS tables (Wagman et al., J. Phys. Chem. Ref. Data 11, Suppl. 2, 1982), ωB97M-V in SMD hydrates a lone HF 14 kJ/mol (43%) too weakly, and a water 4 kJ/mol (16%) too strongly, which by itself makes the side with HF too high.", "smiles": "F[Si](O[SiH3])(O[SiH3])O[SiH3] + OO >> F + OO[Si](O[SiH3])(O[SiH3])O[SiH3]", "free_energy_at_25_C_kJ_per_mol": {"ωB97M-V": 56.8, "PBE0-D3(BJ)": 57.9, "r²SCAN-D4": 57.7, "LC-ωPBE-D3(BJ)": 58.4, "CCSD(T)": 57.0, "ωB97M-V in C-PCM": 54.0}, "energy_without_thermal_terms_by_ωB97M-V_kJ_per_mol": 51.8}, "starts_in_the_search": 8433, "doubts": ["Some of these results are doubtful; see the notes after them."], "series": ["Si–F, with OH or OSiH₃ on the centre, in which what changes is the number of OSiH₃ groups on the centre", "Si(OSiH₃)₃–F with each etchant"], "structures_ang": {"the separate cluster": ["F -1.086 2.367 -0.563", "Si -0.433 0.937 -0.238", "O 0.934 1.213 0.558", "Si 2.558 0.988 0.772", "O -1.490 0.125 0.658", "Si -1.911 -0.629 2.069", "O -0.168 0.209 -1.644", "Si -0.313 -1.086 -2.662", "H 3.202 2.317 0.859", "H 2.765 0.236 2.030", "H 3.104 0.226 -0.376", "H -2.403 -1.984 1.737", "H -2.980 0.158 2.723", "H -0.724 -0.715 2.952", "H 1.004 -1.755 -2.765", "H -0.735 -0.583 -3.988", "H -1.322 -2.026 -2.122"], "the reactants' complex": ["Si -0.703 2.755 -0.129", "O 0.510 2.098 -1.045", "Si 1.448 0.819 -1.312", "O 0.644 -0.505 -1.746", "Si -0.556 -1.238 -2.610", "O 2.518 0.524 -0.149", "Si 2.931 0.755 1.435", "F 2.334 1.233 -2.597", "O -0.372 0.175 0.966", "O -0.483 0.386 2.410", "O -2.039 -3.231 0.706", "O -2.813 -0.559 0.511", "O 0.568 -2.256 0.946", "H -1.998 2.085 -0.350", "H -0.349 2.860 1.304", "H -0.821 4.146 -0.641", "H -0.200 -1.215 -4.049", "H -1.832 -0.516 -2.403", "H -0.669 -2.633 -2.140", "H 2.640 -0.463 2.218", "H 2.206 1.920 1.988", "H 4.389 1.021 1.465", "H -0.287 1.335 2.499", "H -1.079 -3.024 0.774", "H -2.437 -2.337 0.600", "H -3.056 -0.268 -0.379", "H -1.854 -0.232 0.644", "H 0.245 -1.291 0.931", "H 1.116 -2.342 0.153"], "saddle 1": ["Si -0.682 3.626 -0.290", "O 0.322 2.320 -0.109", "Si 1.167 1.209 -0.938", "O 0.280 0.165 -1.784", "Si -0.148 -1.343 -2.289", "O 2.455 0.611 -0.173", "Si 2.868 -0.633 0.848", "F 1.858 2.110 -2.106", "O 0.079 -0.190 0.997", "O -0.008 0.675 2.170", "O -2.789 -2.622 0.553", "O -2.378 0.123 0.182", "O -0.334 -2.593 1.919", "H 0.101 4.797 -0.748", "H -1.736 3.308 -1.281", "H -1.283 3.899 1.033", "H -1.574 -1.306 -2.684", "H 0.058 -2.330 -1.209", "H 0.684 -1.708 -3.460", "H 4.346 -0.726 0.718", "H 2.295 -1.921 0.403", "H 2.559 -0.338 2.260", "H 0.113 1.552 1.762", "H -2.765 -1.665 0.327", "H -1.941 -2.746 1.036", "H -1.402 0.026 0.446", "H -2.374 0.520 -0.701", "H -0.126 -1.661 1.574", "H 0.357 -3.158 1.544"], "intermediate 1": ["Si 0.842 -3.131 2.162", "O 0.025 -1.783 1.695", "Si 0.059 -0.829 0.334", "O -0.971 -1.074 -0.949", "Si -0.897 -1.947 -2.340", "O 1.212 0.389 0.268", "Si 2.793 0.332 -0.227", "F 1.221 -1.932 -0.405", "O -1.209 0.252 0.957", "O -0.908 0.869 2.228", "O -1.443 3.907 -0.836", "O -2.945 1.662 -0.521", "O 0.374 2.954 1.023", "H 0.552 -4.286 1.277", "H 2.307 -2.901 2.203", "H 0.377 -3.459 3.533", "H -2.165 -1.696 -3.069", "H -0.784 -3.401 -2.070", "H 0.234 -1.515 -3.197", "H 2.909 0.008 -1.668", "H 3.327 1.699 -0.007", "H 3.589 -0.624 0.576", "H -0.518 1.736 1.940", "H -1.063 3.924 -1.727", "H -2.024 3.103 -0.818", "H -3.101 1.145 -1.326", "H -2.308 1.115 0.014", "H 0.751 2.153 0.605", "H -0.236 3.332 0.345"], "saddle 2": ["Si -0.616 -1.729 2.107", "O -1.399 -0.312 1.784", "Si -1.311 0.939 0.748", "O -1.878 0.650 -0.744", "Si -2.518 -0.491 -1.740", "O -0.111 2.021 0.888", "Si 1.537 2.097 0.796", "F 0.477 -0.328 -0.007", "O -2.497 1.988 1.401", "O -3.789 1.331 1.385", "O 3.497 -0.581 -2.335", "O 0.769 0.047 -2.582", "O 2.772 -1.577 0.194", "H -0.665 -2.674 0.970", "H 0.775 -1.501 2.553", "H -1.369 -2.332 3.237", "H -3.929 -0.739 -1.355", "H -1.768 -1.764 -1.651", "H -2.477 0.031 -3.124", "H 2.027 1.950 -0.590", "H 1.882 3.464 1.264", "H 2.188 1.124 1.699", "H -3.879 1.035 2.309", "H 2.581 -0.294 -2.550", "H 3.392 -0.950 -1.430", "H 0.561 0.977 -2.754", "H 0.615 -0.070 -1.606", "H 1.897 -1.106 0.176", "H 3.236 -1.206 0.959"], "the products' complex": ["Si 1.027 -3.209 -0.621", "O -0.272 -2.189 -0.714", "Si -0.793 -0.667 -0.754", "O -2.207 -0.575 -1.524", "Si -3.669 0.189 -1.632", "O 0.299 0.293 -1.453", "Si 0.599 1.711 -2.249", "F 0.795 2.241 1.275", "O -0.984 -0.261 0.853", "O -1.387 1.140 0.893", "O 0.947 1.497 3.839", "O 2.635 0.416 0.904", "O 1.107 -1.157 2.621", "H 0.891 -4.033 0.600", "H 1.019 -4.076 -1.821", "H 2.279 -2.419 -0.572", "H -4.454 -0.509 -2.674", "H -3.461 1.604 -2.016", "H -4.372 0.115 -0.331", "H 1.969 2.147 -1.906", "H 0.501 1.465 -3.707", "H -0.390 2.739 -1.852", "H -0.483 1.614 1.054", "H 0.892 1.866 2.924", "H 1.009 0.537 3.671", "H 2.529 0.056 0.011", "H 1.951 1.138 0.975", "H 0.262 -0.959 2.174", "H 1.761 -0.713 2.031"]}, "notes_on_the_results": {"doubts": ["For saddle 1: the surface is so flat that the vibrations don't confirm it as a saddle."]}, "run_times": ["search by a learned potential (OrbMol-v2) plus a model of solvation (29 atoms): 939 s on 32 vCPUs (AMD EPYC).", "convergence of saddles, with the descents to their ends, by B3LYP-D4 in C-PCM water, in PySCF, 2 runs (29 atoms): 567 to 878 s each on 16 vCPUs (AMD EPYC).", "relaxation of the lowest candidates by B3LYP-D4 in C-PCM water, in PySCF, 3 runs (29 atoms): 449 to 720 s each on 16 vCPUs (AMD EPYC, Intel Xeon).", "vibrations by B3LYP-D4 in C-PCM water, in PySCF, 5 runs (29 atoms): 715 to 977 s each on 32 vCPUs (AMD EPYC, Intel Xeon).", "search by a learned potential (OrbMol-v2) plus a model of solvation, 3 runs (12 to 19 atoms): 192 to 329 s each on 16 vCPUs (AMD EPYC).", "relaxation of the lowest candidates by B3LYP-D4 in C-PCM water, in PySCF, 2 runs (17 to 19 atoms): 213 to 329 s each on 8 vCPUs (AMD EPYC, Intel Xeon).", "vibrations by B3LYP-D4 in C-PCM water, in PySCF, 2 runs (17 to 19 atoms): 227 to 369 s each on 16 vCPUs (AMD EPYC).", "relaxation of the lowest candidates by B3LYP-D4 in C-PCM water, in PySCF, 3 runs (2 to 12 atoms): 12 to 139 s each on 4 vCPUs (AMD EPYC).", "vibrations by B3LYP-D4 in C-PCM water, in PySCF, 3 runs (2 to 12 atoms): 7 to 170 s each on 4 vCPUs (AMD EPYC).", "search by a learned potential (OrbMol-v2) plus a model of solvation, 2 runs (2 to 4 atoms): 11 to 60 s each on 4 vCPUs (AMD EPYC).", "def2-TZVPD single points in PySCF, in four functionals in SMD water, and in ωB97M-V also in C-PCM and a vacuum, 5 runs (29 atoms): 634 to 825 s each on 8 vCPUs (AMD EPYC, Intel Xeon).", "def2-TZVPD single points in PySCF, in four functionals in SMD water, and in ωB97M-V also in C-PCM and a vacuum, 5 runs (2 to 19 atoms): 11 to 300 s each on 4 vCPUs (AMD EPYC, Intel Xeon)."]}